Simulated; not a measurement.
{"fragment": "CH2CHC", "formula": "C3H3", "face": "TiN(100)", "about": "Part of a network of reactions for the thermal atomic layer deposition of TiN on itself. The slab was cut from the crystal at rev-vdW-DF2's lattice (a = 4.230 Å), and is 6.4 Å thick, with its lowest 50% of atoms held and N and Ti outermost. In rev-vdW-DF2 it had the lowest surface energy of 6 endings with the film's own formula, of 6 low-index faces that aren't polar, each in its smallest cell. In rev-vdW-DF2's tests of this slab with Cl, CO and an adatom, a finer k-mesh than the energies' moved an energy of adsorption by up to 0.03 eV (1.4%), a wider cell (where the site was the same) by 0.010 eV (0.5%), and more held layers by 0.12 eV (6.2%), where the percentages are of those energies' mean size. Its low work function can bring the program's warning of density in the vacuum, but 7.5 Å more vacuum moved the energies of NH₃, NH₂ and Br by under 0.001 eV (0.1% of their binding). Vibrations are taken on a rigid slab, so by the reduced mass the stretch of a bond to one of its N, other than H's, can be a quarter or more too low.", "method": "Plane-wave PAW DFT. rev-vdW-DF2 made the structures and vibrations, from starts that learned potentials proposed, and r²SCAN+rVV10, optB88-vdW and RPBE are single points on those structures. optB88-vdW is close kin to rev-vdW-DF2, so their agreement shows little, and RPBE has no dispersion, so it binds large fragments too weakly. A star marks what is adsorbed. Each fragment is alone in its cell on a clean face, where a film that grows is crowded and rough. Energies are electronic, with no zero-point energy unless they say so. The slab is Ti48N48, with its lowest 48 atoms held, in a cell of 1.07 nm² by 22.5 Å, with a dipole correction. Its k-mesh is 2×2 shifted for structures and 3×3 for energies, which are extrapolated from a Gaussian smearing of 0.2 eV. Each energy had a search for lower electronic states. rev-vdW-DF2's also tested for a magnet, and the other methods have spin only where it found one. Free molecules and solids were relaxed in rev-vdW-DF2 too, in cells and meshes of their own, and each method has one cutoff for them and the slab. Atoms count as bonded within 1.22 times the sum of their covalent radii plus 0.1 Å, and hollows of different stacking aren't told apart. Wavenumbers are with the slab held still, so by the reduced mass the stretch of a bond to one of its atoms is too low, by up to about half where that atom is much the lighter.", "search": "The learned potential PET-MAD relaxed 112 starts, which were made by docking it at random sites. It then tried 64 changes to the lowest. Another learned potential relaxed 144 more starts. DFT relaxed 3 of the proposed structures.", "known_errors": ["Against 9 binding energies of H, O and small molecules on Ru, Rh and Ir, derived from measurements, the mean absolute error was 0.33 eV (29% of the mean size) in rev-vdW-DF2, 0.49 (43%) in r²SCAN+rVV10, 0.33 (29%) in optB88-vdW and 0.29 (25%) in RPBE. In rev-vdW-DF2, all of them were too strong. RPBE's error is mostly that of NH₃ and two alkanes, which it binds too weakly or not at all. In rev-vdW-DF2, 7 differences between them of over 0.2 eV (0.61 on average) were 25% off, and 100% had the right sign. So rev-vdW-DF2 missed our pass mark (0.2 eV and 25%, with differences under 50% off and 85% right in sign). Trends between faces are barely tested. No measured case had a halogen, a precursor or a large ligand, or was on Mo or a compound.", "A random 75 early fragments were searched again, about three times as hard and from another seed. In rev-vdW-DF2 that found a state over 0.1 eV lower (3% of a mean formation energy) in 6 of them, by at most 0.8 eV. The larger ones among them had had about 50 to 65 starts on PET-MAD, where later ones have 112."], "first_starts_that_became_something_else_on_PET-MAD": {"cyclo[CCH2CH]*": 5, "CH2CH* + C*": 1}, "formation_energy_eV": {"reaction": "3 CH4(g) → CH2CHC* + 4.5 H2(g)", "rev-vdW-DF2": 4.43, "r²SCAN+rVV10": 4.7, "optB88-vdW": 4.36, "RPBE": 5.47, "range": "1.11 eV, 23% of their mean size (0.34 eV without RPBE)", "signs": "agree"}, "in_rev-vdW-DF2": {"bonded": "C to 1 N and 2 Ti; C to 1 Ti", "bonds_to_the_slab_Å": {"C1–N(s)": [1.42], "C1–Ti(s)": [2.11, 2.37], "C4–Ti(s)": [2.21]}, "own_bonds_Å": {"C1–C2": 1.38, "C2–H3": 1.1, "C2–C4": 1.49, "C4–H5": 1.1, "C4–H6": 1.11}, "bader_charge_e": -0.61, "bader_charges_e": {"C1": -0.17, "C2": -0.08, "H3": 0.01, "C4": -0.33, "H5": -0.03, "H6": -0.01}, "work_function_eV": {"clean": 3.17, "with_it": 3.58}, "d_band_centre_of_the_bonded_atoms_when_clean_eV": 0.79, "largest_move_of_a_slab_atom_Å": 0.23, "wavenumbers_cm-1": "120 201 245 383 416 479 600 707 757 921 990 1066 1217 1366 1456 2878 2956 2992", "poses_and_their_eV_above_it_on_the_structures_mesh": [["C to 1 N and 2 Ti; C to 1 Ti", 0.0], ["C to 1 N and 2 Ti; C to 1 Ti (×2)", 0.29]], "structure_Å": "C1 0.00 0.00 1.22; C2 0.17 0.91 2.24; H3 0.67 0.56 3.16; C4 -0.47 2.25 2.17; H5 0.07 3.01 2.75; H6 -1.50 2.20 2.58; Ti(s) 0.07 -1.68 -0.05; Ti(s) 1.77 0.90 -0.08; N(s) -0.43 0.50 -0.04; Ti(s) -0.82 2.69 0.03"}, "run_times": ["a search for a fragment's poses with the learned potential PET-MAD (102 atoms): 676 s on 16 vCPUs (Intel Xeon).", "relaxations with a learned potential, and not DFT (102 atoms): 23 s on one shared H100.", "rev-vdW-DF2 relaxation of a slab, 4 runs (96 to 102 atoms): 63 to 406 s each on 16 vCPUs (AMD EPYC, Intel Xeon).", "rev-vdW-DF2 single point on a slab, with a search for lower electronic states, 3 runs (96 to 102 atoms): 50 to 317 s each on 16 vCPUs (AMD EPYC, Intel Xeon).", "r²SCAN+rVV10 single point on a slab, with a search for lower electronic states, 2 runs (96 to 102 atoms): 131 to 399 s each on 16 vCPUs (AMD EPYC, Intel Xeon).", "optB88-vdW single point on a slab, with a search for lower electronic states, 2 runs (96 to 102 atoms): 105 to 194 s each on 16 vCPUs (Intel Xeon).", "RPBE single point on a slab, with a search for lower electronic states, 2 runs (96 to 102 atoms): 47 to 49 s each on 16 vCPUs (AMD EPYC, Intel Xeon).", "rev-vdW-DF2 force constants of an adsorbate by finite differences in the DFT code (102 atoms): 1,074 s on 16 vCPUs (Intel Xeon)."]}